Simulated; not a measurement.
{"series": "A metal's adatom takes a ligand from the terrace and desorbs (the metal and its face: Ru on Ru(10-10); the element that it takes: F; the atoms of that element that it already has: 0; its other ligands, which are O atoms: 2)", "what_changes": "the atoms of that element on the cell's terrace", "about": "These values are gathered from the members' own records, and the series may have further members that aren't given here. A pair of members is compared in the methods that have both. The methods disagree on it if two put it in opposite orders, each by more than any stated margin, and it's otherwise too close to tell if one is within that margin. Signs are counted likewise. A percentage is null where the mean size is within the margin. Agreement between methods doesn't show that they're right.", "quantities": [{"quantity": "the barrier to the ligand's uptake, from the lowest earlier minimum, in eV", "methods_and_checks": [{"for": ["1", "4"], "about": "Plane-wave PAW DFT on slabs in the DFT code, with no zero-point terms. A learned potential proposed the structures, r²SCAN+rVV10 converged them, and any other method is a single point on those. This sort of step hasn't been checked against measurements. In a related check of 14 measured bonds of H, O, Cl and I atoms to metals, r²SCAN+rVV10 overbound by a mean 12% (28% in the four with a halogen), where RPBE erred by 5%. The methods' agreement is therefore also counted without them. Each member's path starts from just one arrangement. So a difference of several tenths of an eV, or as much as a barrier itself, may only reflect the side from which the ligand comes, or a missed path."}, {"for": ["9"], "about": "Plane-wave PAW DFT on slabs in the DFT code, with no zero-point terms. A learned potential proposed the structures, r²SCAN+rVV10 converged them, and any other method is a single point on those. This sort of step hasn't been checked against measurements. In a related check of 14 measured bonds of H, O, Cl and I atoms to metals, r²SCAN+rVV10 overbound by a mean 12% (28% in the four with a halogen), where RPBE erred by 5%. RPBE has no dispersion term, so can put a state that dispersion binds, as it does a large adsorbed molecule, far too high. The methods' agreement is therefore also counted without it. Each member's path starts from just one arrangement. So a difference of several tenths of an eV, or as much as a barrier itself, may only reflect the side from which the ligand comes, or a missed path."}], "members": [{"member": "1", "note": "Its own record lists a doubt.", "r²SCAN+rVV10": 0.74, "rev-vdW-DF2": 0.7, "RPBE": 0.64}, {"member": "4", "note": "Its own record lists a doubt. It counts from a form of the surface 0.11 eV below the prepared one. At the barrier's saddle another adsorbed F moves most.", "r²SCAN+rVV10": 0.5, "rev-vdW-DF2": 0.45}, {"member": "9", "note": "Its own record lists a doubt. Its path ends 0.31 eV above the lowest adsorbed product found.", "r²SCAN+rVV10": 0.07, "rev-vdW-DF2": 0.07, "RPBE": 0.04}]}, {"quantity": "the reaction energy of the ligand's uptake, to the lowest adsorbed product found, in eV", "methods_and_checks": [{"for": ["1", "4"], "about": "Plane-wave PAW DFT on slabs in the DFT code, with no zero-point terms. A learned potential proposed the structures, r²SCAN+rVV10 converged them, and any other method is a single point on those. This sort of step hasn't been checked against measurements. In a related check of 14 measured bonds of H, O, Cl and I atoms to metals, r²SCAN+rVV10 overbound by a mean 12% (28% in the four with a halogen), where RPBE erred by 5%. The methods' agreement is therefore also counted without them."}, {"for": ["9"], "about": "Plane-wave PAW DFT on slabs in the DFT code, with no zero-point terms. A learned potential proposed the structures, r²SCAN+rVV10 converged them, and any other method is a single point on those. This sort of step hasn't been checked against measurements. In a related check of 14 measured bonds of H, O, Cl and I atoms to metals, r²SCAN+rVV10 overbound by a mean 12% (28% in the four with a halogen), where RPBE erred by 5%. RPBE has no dispersion term, so can put a state that dispersion binds, as it does a large adsorbed molecule, far too high. The methods' agreement is therefore also counted without it."}], "members": [{"member": "1", "note": "Its own record lists a doubt.", "r²SCAN+rVV10": 0.56, "rev-vdW-DF2": 0.48, "RPBE": 0.37}, {"member": "4", "note": "Its own record lists a doubt. It counts from a form of the surface 0.11 eV below the prepared one.", "r²SCAN+rVV10": 0.39, "rev-vdW-DF2": 0.4}, {"member": "9", "note": "Its own record lists a doubt.", "r²SCAN+rVV10": -0.28, "rev-vdW-DF2": -0.4, "RPBE": -0.69}]}, {"quantity": "the desorption energy of the lowest adsorbed product found, in eV", "methods_and_checks": [{"for": ["1", "4"], "about": "Plane-wave PAW DFT on slabs in the DFT code, with no zero-point terms. A learned potential proposed the structures, r²SCAN+rVV10 converged them, and any other method is a single point on those. This sort of step hasn't been checked against measurements. In a related check of 14 measured bonds of H, O, Cl and I atoms to metals, r²SCAN+rVV10 overbound by a mean 12% (28% in the four with a halogen), where RPBE erred by 5%. The methods' agreement is therefore also counted without them."}, {"for": ["9"], "about": "Plane-wave PAW DFT on slabs in the DFT code, with no zero-point terms. A learned potential proposed the structures, r²SCAN+rVV10 converged them, and any other method is a single point on those. This sort of step hasn't been checked against measurements. In a related check of 14 measured bonds of H, O, Cl and I atoms to metals, r²SCAN+rVV10 overbound by a mean 12% (28% in the four with a halogen), where RPBE erred by 5%. RPBE has no dispersion term, so can put a state that dispersion binds, as it does a large adsorbed molecule, far too high. The methods' agreement is therefore also counted without it."}], "members": [{"member": "1", "note": "Its own record lists a doubt.", "r²SCAN+rVV10": 6.13, "rev-vdW-DF2": 5.85, "RPBE": 4.45}, {"member": "4", "note": "Its own record lists a doubt.", "r²SCAN+rVV10": 5.72, "rev-vdW-DF2": 5.22}, {"member": "9", "note": "Its own record lists a doubt.", "r²SCAN+rVV10": 4.95, "rev-vdW-DF2": 4.43, "RPBE": 2.66}]}, {"quantity": "the reaction energy, to the product in the gas, in eV", "methods_and_checks": [{"for": ["1", "4"], "about": "Plane-wave PAW DFT on slabs in the DFT code, with no zero-point terms. A learned potential proposed the structures, r²SCAN+rVV10 converged them, and any other method is a single point on those. This sort of step hasn't been checked against measurements. In a related check of 14 measured bonds of H, O, Cl and I atoms to metals, r²SCAN+rVV10 overbound by a mean 12% (28% in the four with a halogen), where RPBE erred by 5%. The methods' agreement is therefore also counted without them."}, {"for": ["9"], "about": "Plane-wave PAW DFT on slabs in the DFT code, with no zero-point terms. A learned potential proposed the structures, r²SCAN+rVV10 converged them, and any other method is a single point on those. This sort of step hasn't been checked against measurements. In a related check of 14 measured bonds of H, O, Cl and I atoms to metals, r²SCAN+rVV10 overbound by a mean 12% (28% in the four with a halogen), where RPBE erred by 5%. RPBE has no dispersion term, so can put a state that dispersion binds, as it does a large adsorbed molecule, far too high. The methods' agreement is therefore also counted without it."}], "members": [{"member": "1", "note": "Its own record lists a doubt.", "r²SCAN+rVV10": 6.69, "rev-vdW-DF2": 6.33, "RPBE": 4.83}, {"member": "4", "note": "Its own record lists a doubt. It counts from a form of the surface 0.11 eV below the prepared one.", "r²SCAN+rVV10": 6.11, "rev-vdW-DF2": 5.62, "RPBE": 4.05}, {"member": "9", "note": "Its own record lists a doubt.", "r²SCAN+rVV10": 4.67, "rev-vdW-DF2": 4.03, "RPBE": 1.97}], "agreement": {"margin": 0.03, "all methods but RPBE": {"on_each_member's_sign": {"agree": 3, "disagree": 0}, "on_each_pair's_order": {"agree": 3, "disagree": 0}}, "all methods": {"on_each_member's_sign": {"agree": 3, "disagree": 0}, "on_each_pair's_order": {"agree": 3, "disagree": 0}}, "rev-vdW-DF2 against r²SCAN+rVV10": {"on_each_member's_sign": {"agree": 3, "disagree": 0}, "on_each_pair's_order": {"agree": 3, "disagree": 0}, "mean_difference": -0.497, "mean_absolute_difference_as_percent_of_the_mean_size": 8.5, "mean_absolute_difference_in_changes_between_members_as_percent_of_their_mean_size": 13.9}, "RPBE against r²SCAN+rVV10": {"on_each_member's_sign": {"agree": 3, "disagree": 0}, "on_each_pair's_order": {"agree": 3, "disagree": 0}, "mean_difference": -2.21, "mean_absolute_difference_as_percent_of_the_mean_size": 37.9, "mean_absolute_difference_in_changes_between_members_as_percent_of_their_mean_size": 41.6}}}]}